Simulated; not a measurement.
{"formula": "Ti3Mn3SiAs2", "space_group": "P-62m", "property": "surface energy and work function", "of": {"face": "(1 1 -2 1)", "terminations": ["2 As, with 2 Ti at 0.21 Å beneath it as cut", "MnSi, with Ti at 0.43 Å beneath it as cut"]}, "method": {"name": "r²SCAN on a slab", "program": "dft", "known_error": "In our r²SCAN tests on four faces of Fe and Ni, work functions were 0.25 to 1.0 eV too low, and Fe's mean surface energy matched measurement; other magnets' are untested."}, "notes": ["The slab was started in the crystal's magnetic order, and no other was tried at the face.", "The surface stress is rough: in our test on one face of a metal, it went from 0.8 to 1.9 N/m with the mesh and the thickness.", "The moments are sizes, for each element's outermost atoms, however deep those lie. Each is within a sphere whose radius is about 0.4 of its atom's shortest bond, so a change in that bond at the face changes the value by that alone.", "The cut breaks 16.5 Ti–Mn (2.87 to 2.95 Å), 11.0 Ti–As (2.67 Å), 7.3 Ti–Ti (3.38 Å), 5.5 Mn–Si (2.41 Å), 3.7 Mn–As (2.50 Å), 3.7 Mn–Mn (2.74 Å) and 1.8 Ti–Si (2.68 Å) bonds per nm², for the two new faces together.", "The slab's two sides differ, so its energy and stress are their means, and any pair of numbers is in the order of the terminations.", "The slab is bare and stoichiometric. A learned potential (PET-OMat) chose its cut and starting positions, from which r²SCAN relaxed it, with its middle held. A reconstruction may have been missed, and no other thickness was tried.", "The remaining notes are on the crystal's structure and ground state.", "r²SCAN can give a metal moments that are too large, or that the real one lacks, and can choose the wrong order.", "r²SCAN's large moments on Mn made several metals' volumes over 5% too large in our tests."], "values": {"mean_surface_energy_J_per_m2": 1.48, "work_function_eV": [4.31, 4.2], "mean_tensile_surface_stress_averaged_over_directions_N_per_m": 1.0, "outer_atoms_move_out_from_slab_middle_A": [{"As": 0.08}, {"Si": 0.18, "Mn": -0.09}], "moment_within_spheres_of_topmost_atoms_μB": [{"Ti": 0.86, "Mn": 3.49}, {"Ti": 1.28, "Mn": 3.59}], "their_moment_within_spheres_in_the_crystal_μB": [{"Ti": 0.55, "Mn": 3.17}, {"Ti": 0.55, "Mn": 3.17}]}, "structure": {"cell": {"a": 6.48, "c": 3.635}, "sites": [["Ti", "3f", 0.4128, 0, 0], ["Mn", "3g", 0.7556, 0, 0.5], ["Si", "1a", 0, 0, 0], ["As", "2d", "1/3", "2/3", 0.5]], "relaxed_in": "r²SCAN", "starting_structure": "a guess, made by putting other elements into another crystal's structure, and relaxing or resizing it with learned potentials", "slab": {"atoms": 45, "thickness_A": 12.1, "surface_cell": {"a": 7.43, "b": 7.43, "gamma": 98.1}}}, "ground_state": {"method": "r²SCAN", "program": "dft", "energy_above_hull_meV_per_atom": 0, "magnetic_order": "ferrimagnetic"}, "run_times": {"this_property": ["The learned potential PET-OMat, first guess at the structure, which DFT may not use (9 atoms): 8 s on 4 vCPUs (Intel Xeon).", "The learned potential PET-OMat, screening and relaxations of candidate slabs, 3 runs (at most 96 atoms): from 29 s (1 face) to 3.6 min (11 faces) on 16 vCPUs (AMD EPYC), summing to 4.9 min.", "r²SCAN relaxation in a fixed cell, 3 runs (spin-polarised, cell with vacuum, 5 steps): from 46 s (18 atoms, 60 k-points) to 2.6 min (45 atoms, 25 k-points) on 16 vCPUs, summing to 4.6 min.", "r²SCAN single point, 6 runs (spin-polarised): from 13 s (9 atoms, 1,458 k-points) to 3.0 min (45 atoms, 64 k-points, cell with vacuum) on 16 vCPUs, summing to 9.1 min.", "Together these used 5.0 vCPU-hours.", "These runs were for 3 cuts of its faces together."]}}